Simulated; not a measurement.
{"formula": "Ca2Ag4Ga3Al", "space_group": "P-4m2", "property": "orbital make-up of the electronic states", "method": {"name": "r²SCAN, with Löwdin's projections of the states", "program": "our DFT code", "known_error": "In our tests on 61 crystals, our DFT code and VASP agreed within 0.05 eV on a centre and 1 point on a share nine times in ten, but another choice of orbitals often changes a share by 10 to 60% of itself, and typically moves a centre by 0.1 eV, or by 0.3 for an early metal's d and 0.7 for a metal's p."}, "notes": ["Our DFT code projects the states on free atoms' orbitals, made orthogonal by Löwdin's method, and our own script averages over energy, so counts and shares are approximate.", "A shell's centre is the mean energy of the middle 80% of its filled states, over all its element's atoms, and its marks are the means around their 10% and 90% points. Its count includes its share of the bonds, so a formally empty shell has one too.", "Energies are from the Fermi level, and states are counted down to −12 eV, or −17 for Ga 4s, Ga 4p and Al 3p. A shell may have gaps between its marks, so its centre is a mean and needn't be a level. Weight in a distant band can pull a mark far out, and the centre too.", "Densities of states are of both spins, and are converged to about 5%, except beside narrow peaks and in dips. Those at the Fermi level are averaged over about 0.1 eV, so beside a steep edge they take in its tail.", "The rest of the states lies in shells that aren't named, such as most elements' outer s, or in no orbital, as between the atoms. Most metals' empty p shells aren't projected on, so their neighbours' counts and shares take in part of that weight.", "The empty d shell of Ca is projected on for the shares, and not for the counts.", "The d shell of Ca is wide enough to take in part of the neighbours' states, so its weight at the Fermi level can be too high."], "structure": {"cell": {"a": 4.254, "c": 11.288}, "sites": [["Ca", "2g", 0, 0.5, 0.249], ["Ag", "1a", 0, 0, 0], ["Ag", "1b", 0.5, 0.5, 0], ["Ag", "2g", 0, 0.5, 0.6372], ["Ga", "1c", 0.5, 0.5, 0.5], ["Ga", "2g", 0, 0.5, 0.8629], ["Al", "1d", 0, 0, 0.5]], "relaxed_in": "r²SCAN", "starting_structure": "a calculated one from the Alexandria database"}, "values": {"filled_shells": {"Ag 4d": {"electrons_per_atom": 9.7, "centre_eV": -5.42, "lower_mark_eV": -6.3, "upper_mark_eV": -4.4}, "Ga 4s": {"electrons_per_atom": 1.5, "centre_eV": -6.39, "lower_mark_eV": -8.5, "upper_mark_eV": -1.8}, "Ga 4p": {"electrons_per_atom": 2.7, "centre_eV": -2.5, "lower_mark_eV": -6.0, "upper_mark_eV": -0.3}, "Al 3p": {"electrons_per_atom": 2.5, "centre_eV": -2.93, "lower_mark_eV": -7.3, "upper_mark_eV": -0.4}}, "states_at_the_fermi_level_per_eV_per_atom": 0.46, "mean_states_per_eV_per_atom_in_ranges_from_the_fermi_level": {"−1.5 to 0 eV": 0.42, "−0.3 to 0 eV": 0.45, "0 to 0.3 eV": 0.45, "0 to 1.5 eV": 0.37}, "shares_at_the_fermi_level_percent": {"Ga 4p": 48, "Ca 3d": 20, "Al 3p": 10, "Ag 4d": 7, "Ga 4s": 3, "the rest": 12}, "states_at_the_fermi_level_per_eV_per_atom_of_its_element": {"Ca 3d": 0.47, "Ag 4d": 0.079, "Ga 4s": 0.05, "Ga 4p": 0.73, "Al 3p": 0.47}}, "ground_state": {"method": "r²SCAN", "program": "our DFT code", "energy_above_hull_meV_per_atom": 72, "magnetic_order": "none"}, "notes_on_the_results": {"notes": ["Within 1.5 eV of the Fermi level the density of states, per eV and atom and averaged over about 0.1 eV, is highest (0.48) at −0.45 eV. Within 1.5 eV of the Fermi level it is lowest (0.26) at +1.45 eV."]}, "run_times": {"this_property": ["Our DFT code, r²SCAN single point with density of states, 2 runs (10 atoms, 256 k-points, 1,536-point k-mesh for the density of states): 24 to 42 s each on 16 vCPUs (AMD EPYC).", "Of these, the runs added for the analysis of the shells (methods run: r²SCAN) used 11 vCPU-minutes.", "Of these, the runs added for the analysis of the Fermi level (methods run: r²SCAN) used 6.4 vCPU-minutes.", "A calculation may also rest on runs that weren't added for it."]}}